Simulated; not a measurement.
{"formula": "Hf0.875Zr0.125SiO4", "space_group": "I4_1/amd", "property": "random alloy", "of": {"alloy": "Hf1-xZrxSiO4", "x": 0.125}, "method": {"name": "r²SCAN on a special quasirandom cell of 96 atoms, at 0 K and without the entropy of mixing; the gap is HSE06's without spin–orbit coupling, self-consistent on one k-point, plus what a dense mesh adds in the end members, and with degenerate band edges averaged", "program": "The DFT code, and icet 4.0 for the arrangement"}, "notes": ["In our tests two codes' mixing energies differed by up to 1.3 meV per atom, which here would be 0.07 eV in the interaction parameter.", "The cell holds only 2 Zr atoms, so it is a rough stand-in for a random alloy.", "The distances are means over each shared site's 8 nearest atoms.", "The formation energy is relative to hcp Hf, ω-Zr (lower in r²SCAN than its usual form), diamond Si and O₂ molecules.", "Our list of phases has no other structure of this formula, so none was compared.", "Coordinates of k are in the reciprocal axes of the conventional cell."], "caution": "Some of these results are doubtful; see the notes after them.", "structure": {"origin_choice": 2, "cell": {"a": 6.588, "c": 5.974}, "sites": [[{"Hf": 0.875, "Zr": 0.125}, "4a", 0, 0.75, 0.125], ["Si", "4b", 0, 0.25, 0.375], ["O", "16h", 0, 0.0655, 0.195]], "relaxed_in": "r²SCAN", "starting_structure": "one between the relaxed HfSiO4 and ZrSiO4, both begun in the structure of HfSiO4, which is a measured one from the Crystallography Open Database"}, "values": {"band_gap_eV": 6.78, "band_gap_with_spin_orbit_eV": 6.77, "gap_type": null, "bowing_at_this_x_eV": null, "end_members_gaps_in_this_structure_eV": {"HfSiO4": 7.24, "ZrSiO4": 6.45}, "mixing_energy_meV_per_atom": 0.1, "interaction_parameter_eV_per_shared_site": 0.004, "formation_energy_eV_per_atom": -3.447, "density_g_per_cm3": 6.65, "volume_Å3_per_atom": 10.8, "volume_above_vegards_law_percent": 0.0, "mean_nearest_neighbour_distances_Å": {"Hf–O": 2.19, "Zr–O": 2.2}}, "ground_state": {"method": "r²SCAN", "program": "dft", "energy_above_hull_meV_per_atom": 0}, "notes_on_the_results": {"notes": ["The conduction bottom has only 33% of its weight near k = (0.3, 0.3, 0.37), unlike an end member's, so the gap counts as neither direct nor indirect. It may be narrower in a larger cell.", "The bowing has no value, since a band edge is unlike the end members'. Taken as they stand, the gaps would give 4.28 eV.", "That figure is of the gap from Γ to near k = (0.3, 0.3, 0.37), which is 7.35 eV in HfSiO4 and 6.50 in ZrSiO4.", "The structure is the supercell's average, in HfSiO4's symmetry, and the atoms lie up to 0.01 Å from its sites. A learned potential took the relaxation's first steps, and DFT finished it."], "on_the_method": {"known_error": "In our tests on 19 crystals other than halides to which it gave over 6 eV, HSE06 missed the measured gap, mostly an edge of absorption, by 0.65 eV on average, and was usually too narrow."}}, "run_times": {"this_property": ["r²SCAN single point, 7 runs (12 atoms): from 2 s (45 k-points) to 11 s (4×4×4 k-mesh, spin-polarised) on 4 vCPUs (AMD EPYC), summing to 39 s.", "r²SCAN relaxation, 2 runs (12 atoms, 4×4×4 k-mesh): 7 s (4 steps) and 11 s (5 steps) on 4 vCPUs (AMD EPYC).", "r²SCAN relaxation (96 atoms, 2×2×2 k-mesh, 4 steps): 3.7 min on 16 vCPUs (Intel Xeon).", "r²SCAN single point with band energies, 9 runs (12 atoms): from 2 s (2×2×2 k-mesh, bands at 5 k-points) to 12 s (4×4×4 k-mesh, bands at 60 k-points) on 4 vCPUs, summing to 47 s.", "r²SCAN single point with band energies (96 atoms, 1 k-point, bands at 22 k-points): 5.2 min on 16 vCPUs (AMD EPYC).", "r²SCAN+SOC single point with band energies, 3 runs (12 atoms): from 12 s (2×2×2 k-mesh, bands at 5 k-points) to 20 s (45 k-points, bands at 11 k-points) on 4 vCPUs (AMD EPYC), summing to 48 s.", "The learned potential PET-MAD, first guess at the structure, which DFT may not use (12 atoms): 7 s on 4 vCPUs (AMD EPYC).", "The learned potential PET-MAD, relaxations of the shaken end members, with the choice of their supercell (96 atoms): 36 s on 4 vCPUs (AMD EPYC).", "HSE06 single point with band energies, 4 runs (12 atoms, bands at 5 k-points): from 14 s (2×2×2 k-mesh) to 42 s (45 k-points) on 16 vCPUs, summing to 97 s.", "icet and the learned potential PET-MAD, search for a special quasirandom structure, and its relaxation to start DFT from (96 atoms): 30 s on 4 vCPUs (AMD EPYC).", "HSE06 single point with unfolded bands (96 atoms, 1 k-point, bands at 5 k-points): 16 min on 16 vCPUs (AMD EPYC).", "Together these used 7.3 vCPU-hours.", "Of these, the runs added for a random alloy's supercell used 7.3 vCPU-hours.", "Its runs, timed or not, include those on its pure end members."]}}